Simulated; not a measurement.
{"formula": "C7H7CeN2O8", "space_group": "P-1", "property": "orbital make-up of the electronic states", "method": {"name": "r²SCAN+rVV10, with Löwdin's projections of the states", "program": "our DFT code", "known_error": "In our tests on 61 crystals, our DFT code and VASP agreed within 0.05 eV on a centre and 1 point on a share nine times in ten, but another choice of orbitals often changes a share by 10 to 60% of itself, and typically moves a centre by 0.1 eV, or by 0.3 for an early metal's d and 0.7 for a metal's p."}, "notes": ["Our DFT code projects the states on free atoms' orbitals, made orthogonal by Löwdin's method, and our own script averages over energy, so counts and shares are approximate.", "A shell's centre is the mean energy of the middle 80% of its filled states, over all its element's atoms, and its marks are the means around their 10% and 90% points. Its count includes its share of the bonds, so a formally empty shell has one too.", "Energies are from the valence-band top, and states are counted down to −12 eV. A shell may have gaps between its marks, so its centre is a mean and needn't be a level. Weight in a distant band can pull a mark far out, and the centre too.", "The shares of the highest filled and the lowest empty state are means over any states that are degenerate with them. Those within 0.3 eV can differ, since a flatter band nearby can outweigh that state.", "The rest of the states lies in shells that aren't named, such as most elements' outer s, or in no orbital, as between the atoms. Most metals' empty p shells aren't projected on, so their neighbours' counts and shares take in part of that weight.", "The d shell of Ce is wide enough to take in part of the neighbours' states, so its weight in the filled states can be too high.", "These states are calculated without spin–orbit coupling, which would split Ce 4f.", "The remaining notes are on the crystal's structure and ground state.", "r²SCAN leaves the 4f electron of trivalent Ce at the Fermi level, which can make an insulator a metal. A partly filled 4f shell has several states in r²SCAN, and a calculation can end in one that is up to 0.1 eV per atom above the lowest.", "Beside the open 4f shell of trivalent Ce, Eu or Yb, the gap in r²SCAN+rVV10 usually opens at the 4f levels, and was 4 to 8 times too narrow in our tests on five oxides.", "r²SCAN+rVV10 can choose the wrong magnetic order, or give one to a crystal that really has none."], "caution": "Some of these results are doubtful; see the notes after them.", "structure": {"cell": {"a": 7.821, "b": 8.589, "c": 8.662, "alpha": 115.48, "beta": 100.12, "gamma": 97.42}, "sites": [["Ce", "2i", 0.1641, 0.4202, 0.1755], ["C", "2i", 0.0719, 0.9953, 0.0715], ["C", "2i", 0.1096, 0.345, 0.7503], ["C", "2i", 0.2272, 0.221, 0.7462], ["C", "2i", 0.243, 0.0892, 0.5887], ["C", "2i", 0.4185, 0.1305, 0.9023], ["C", "2i", 0.4337, -0.0024, 0.7445], ["C", "2i", 0.4404, 0.5251, 0.5652], ["O", "2i", 0.0089, 0.3251, 0.6116], ["O", "2i", 0.0554, 0.8504, 0.0775], ["O", "2i", 0.0791, 0.7054, 0.7162], ["O", "2i", 0.1135, 0.467, 0.9026], ["O", "2i", 0.1927, 0.1318, 0.1708], ["O", "2i", 0.2832, 0.5268, 0.5019], ["O", "2i", 0.2978, 0.7279, 0.2512], ["O", "2i", 0.4922, 0.4392, 0.2784], ["N", "2i", 0.3121, 0.2395, 0.9037], ["N", "2i", 0.3441, 0.9756, 0.5881], ["H", "2i", 0.0236, 0.7184, 0.6135], ["H", "2i", 0.1608, 0.6315, 0.667], ["H", "2i", 0.1722, 0.0745, 0.4617], ["H", "2i", 0.226, 0.7768, 0.1864], ["H", "2i", 0.3233, 0.8156, 0.3794], ["H", "2i", 0.4931, 0.1509, 0.0299], ["H", "2i", 0.4782, 0.0902, 0.2554]], "relaxed_in": "r²SCAN+rVV10", "starting_structure": "a measured one from the Crystallography Open Database"}, "values": {"filled_shells": {"Ce 5d": {"electrons_per_atom": 1.1, "centre_eV": -6.19, "lower_mark_eV": -9.8, "upper_mark_eV": -3.6}, "Ce 4f": {"electrons_per_atom": 1.1, "centre_eV": -0.4, "lower_mark_eV": -4.4, "upper_mark_eV": 0.0}, "C 2p": {"electrons_per_atom": 2.0, "centre_eV": -7.59, "lower_mark_eV": -10.6, "upper_mark_eV": -3.7}, "O 2p": {"electrons_per_atom": 4.7, "centre_eV": -5.85, "lower_mark_eV": -9.5, "upper_mark_eV": -3.4}, "N 2p": {"electrons_per_atom": 3.2, "centre_eV": -6.22, "lower_mark_eV": -10.4, "upper_mark_eV": -3.4}, "H 1s": {"electrons_per_atom": 0.5, "centre_eV": -8.68, "lower_mark_eV": -10.5, "upper_mark_eV": -5.8}}, "shares_within_0.3_eV_of_the_valence_band_top_percent": {"Ce 4f": 92, "C 2p": 3, "N 2p": 2, "O 2p": 2, "Ce 5d": 1}, "shares_within_0.3_eV_of_the_conduction_band_bottom_percent": {"N 2p": 42, "C 2p": 40, "O 2p": 8, "Ce 4f": 5, "Ce 5d": 1, "the rest": 3}, "shares_of_the_highest_filled_state_percent": {"Ce 4f": 94, "O 2p": 2, "C 2p": 2, "N 2p": 2}, "shares_of_the_lowest_empty_state_percent": {"N 2p": 42, "C 2p": 35, "Ce 4f": 13, "O 2p": 6, "Ce 5d": 1, "the rest": 3}, "other_spins_edge_below_the_valence_band_top_eV": 2.86, "other_spins_edge_above_the_conduction_band_bottom_eV": 0.01, "top_and_bottom_have_opposite_spins": false}, "ground_state": {"method": "r²SCAN+rVV10", "program": "our DFT code", "energy_above_hull_meV_per_atom": 148, "magnetic_order": "ferromagnetic", "kind_of_order_is_decided_in_this_method": false}, "notes_on_the_results": {"notes": ["What a shell has below the lowest energy that is counted, as in the 2s bands of N, O and F, is left out, so its count can be short. That limit may run through a band here, so the marks and centres of C 2p, N 2p and H 1s may depend on it.", "The remaining notes are on the crystal's structure and ground state.", "Its volume ends 5% smaller than in the measured structure from which it began. The calculation leaves out thermal and zero-point expansion.", "The magnetic order is undecided, since the lowest states are too close to rank with confidence.", "The magnetic order is in doubt, since the runs that ranked the orders may have filled the orbitals differently."]}, "run_times": {"this_property": ["Our DFT code, r²SCAN+rVV10 single point with density of states, with its SCF unconverged (50 atoms, 4×4×4 k-mesh, 8×8×8 k-mesh for the density of states, spin-polarised): 8.1 min on 16 vCPUs (AMD EPYC).", "Our DFT code, r²SCAN+rVV10 single point with density of states (50 atoms, 4×4×4 k-mesh, 8×8×8 k-mesh for the density of states, spin-polarised): 12 min on 32 vCPUs (AMD EPYC).", "Together these used 8.5 vCPU-hours."]}}